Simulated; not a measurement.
{"formula": "RuZn2", "space_group": "I4_1/amd", "property": "optical response and colour of a metal", "method": {"name": "r²SCAN", "program": "dft", "known_error": "In our tests on 21 metals, its reflectance near 633 nm missed the measured one by 4 percentage points in the median, but by 19 to 28 in copper, TiN and AuAl₂, and in an earlier test by 38 in VN."}, "notes": ["The spectrum is that of independent particles, without local fields or spin–orbit coupling. The free electrons' damping isn't calculated, but taken as 0.1 eV. The transitions between bands are smeared by 0.1 eV, and their lifetimes, which would smooth peaks and dips, are left out.", "A reflectance is a flat surface's at normal incidence, and the colour is that of its mirror reflection in daylight. They and ε are means over polarisations. The film is free-standing and has that mean ε, and the sunlight is AM1.5G. The sphere is far smaller than the wavelength, and a value for a range is a mean over photon energy. The dip is the lowest clear local minimum from 390 to 750 nm, and its place is only rough.", "These are the figures of the magnetic order that is given, and can change much with that order. The plasma energy and colour can be far off if the moments are false.", "The lowest plasmon is taken as the first energy at which ε₁ rises through zero with an ε₂ under 2, or under 5 if that zero is sharp. The strongest peak of energy loss can lie far higher. Over 8 eV ε₁ often grazes zero, so the plasmon can be many eV wide, and another zero could have counted. Its energy hasn't been tested against measurement.", "The remaining notes are on the crystal's structure and ground state.", "r²SCAN can give a metal moments that are too large, or that the real one lacks, and can choose the wrong order."], "caution": "The crystal's structure or ground state is in some doubt; see the notes after the results.", "values": {"unscreened_plasma_energy_of_free_electrons_eV": 3.44, "least_unscreened_plasma_energy_over_polarisations_eV": 2.02, "polarisation_of_plasmon_and_onset": "across c", "lowest_plasmon_eV": 15.67, "interband_onset_eV": null, "reflectance_percent": {"450 nm": 50, "550 nm": 46, "633 nm": 46, "650 nm": 46}, "permittivity_at_633_nm": {"ε1": 4.9, "ε2": 16}, "dip_in_reflectance": {"wavelength_nm": 610, "reflectance_percent": 45}, "interband_ε2": {"0.5 eV": 44, "0.75 eV": 33, "1 eV": 22, "1.25 eV": 20, "1.5 eV": 21, "2 eV": 16, "3 eV": 15, "5 eV": 10}, "colour_CIELAB": {"L*": 73, "a*": 1, "b*": -4, "C*": 4}, "sunlight_absorbed_by_an_opaque_piece_percent": 48, "daylight_through_a_10_nm_film_percent": 27, "width_of_hyperbolic_range_eV": 0.0, "absorption_of_a_small_sphere_in_water_um2_per_um3": {"400 to 700 nm": 14, "700 to 1350 nm": 6.1}, "mean_interband_ε2_from_800_to_2500_nm": 27}, "structure": {"origin_choice": 2, "cell": {"a": 3.734, "c": 23.539}, "sites": [["Ru", "8e", 0, 0.25, 0.2984], ["Zn", "8e", 0, 0.25, 0.1249], ["Zn", "8e", 0, 0.25, 0.7871]], "relaxed_in": "r²SCAN", "starting_structure": "a calculated one from the Alexandria database"}, "ground_state": {"method": "r²SCAN", "program": "dft", "energy_above_hull_meV_per_atom": 62, "magnetic_order": "ferromagnetic"}, "notes_on_the_results": {"notes": ["The free electrons' plasma energy is 3.44 eV (4.0 across c and 2.0 along c). The plasmon is given for light polarised across c, where the crystal conducts best. That polarisation's ε₁ first rises through zero at 1.28 eV, but with an ε₂ of 20 that is too damped to count as a plasmon. The lowest zero that is sharp, or has little loss, is the plasmon at 15.67 eV.", "Up to 8 eV, the mean ε₂ of the transitions between bands has a local peak of 11 at 4.5 eV. For light polarised across c, the ε₂ of the transitions between bands is already over 1 at 0.3 eV, the lowest energy that is looked at, so no onset is given. A clear window, in which it stays under 1 just above the plasmon, is looked for only where the plasmon lies under 5 eV.", "Between 0.5 and 5 eV, a small sphere of it in water absorbs with its most prominent peak at 3.60 eV, where its cross-section for each volume is 34 μm² per μm³ and ε is 0.14 + 8.6i for the polarisation that absorbs most. By 5 eV that cross-section has risen further, to 44. The sphere's plasmon needs ε₁ near −3.5 and a small ε₂.", "From 0.3 eV, the lowest energy that is looked at, to 1.28 eV, ε₁ is negative for one polarisation and positive for another, and that is the widest of several such stretches. But to count as hyperbolic it has to be larger in size than ε₂ in both, and no such range is 0.05 eV wide. Within that stretch it comes nearest at 0.45 eV, where ε is −52 + 60i across c and 22 + 48i along c.", "The remaining notes are on the crystal's structure and ground state.", "The ground state leaves out spin–orbit coupling, which is strong on Ru, and can change or remove the moments, and with them the order and any gap."]}, "run_times": {"this_property": ["r²SCAN single point with independent-particle optics (12 atoms, 675 k-points, 156 bands, k·p interpolation between the k-points, spin-polarised): 3.5 min on 16 vCPUs (Intel Xeon)."]}}